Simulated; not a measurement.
{"formula": "Sr6TiRu2O12", "space_group": "C2/m", "property": "lattice thermal conductivity", "of": {"temperature_K": 600}, "method": {"name": "the phonons' Boltzmann equation with three-phonon, four-phonon and isotope scattering but none by spins, and wave-like tunnelling between branches, on forces from r²SCAN", "program": "The DFT code, phono3py 4.13 and FourPhonon 1.3, with our own scripts for the force constants", "known_error": "Our test against measurement left out runs that failed such a check."}, "notes": ["The crystal is taken as perfectly ordered, and any mixing of its elements on one kind of site, as in a solid solution, would usually lower the conductivity, and greatly if their masses differ widely.", "An element's sites are numbered in the order in which the structure lists them.", "Wavevectors q are in the reciprocal axes of the conventional cell.", "The remaining notes are on the crystal's structure and ground state.", "r²SCAN can choose the wrong magnetic order, or give one to a crystal that really has none."], "caution": "Some of these results are doubtful; see the notes after them.", "values": {"conductivity_W_per_m_K": null}, "structure": {"cell": {"a": 16.484, "b": 5.491, "c": 6.904, "beta": 113.44}, "sites": [["Sr", "4i", 0.1177, 0, 0.707], ["Sr", "4i", 0.2154, 0, 0.2919], ["Sr", "4i", 0.4517, 0, 0.7088], ["Ti", "2a", 0, 0, 0], ["Ru", "4i", 0.333, 0, 0.9999], ["O", "4e", 0.25, 0.25, 0], ["O", "4i", 0.0525, 0, 0.3161], ["O", "4i", 0.2804, 0, 0.676], ["O", "4i", 0.3885, 0, 0.3234], ["O", "8j", 0.0829, 0.2486, 0.0002]], "relaxed_in": "r²SCAN", "starting_structure": "a guess, made by putting other elements into another crystal's structure, and relaxing or resizing it with learned potentials"}, "ground_state": {"method": "r²SCAN", "program": "dft", "energy_above_hull_meV_per_atom": 0, "magnetic_order": "antiferromagnetic"}, "notes_on_the_results": {"notes": ["The conductivity isn't settled, since the fitted force constants miss the cubic forces by 49.4%, where the limit is 25%. That is a failure of the fit, which in a magnet or a metal can come of the electrons changing their state as the atoms move.", "The solution itself came to 2.67 W/(m K), as a mean over directions. That and the figures below may be far off, and count as no values. The force constants were fitted to the forces in 18 randomly displaced supercells, without the long-range forces of Born charges, for which the crystal's gap in r²SCAN is too narrow.", "By direction, the solution came to 2.68 W/(m K) along a, 2.72 along b and 2.62 along c.", "The forces are those of the antiferromagnetic state that was calculated, at 0 K. Its spins then have less symmetry than the crystal, so the fit averages the force constants over their domains, and misses the harmonic forces by 8.0%. Heat that the spins carry is left out, and so is their scattering of phonons. That scattering would lower the lattice's part, above all where the spins are disordered. In our test at 300 K, MnF₂, MnO and MnTe, and NiO and Fe₂O₃ with a U, came out at 0.7 to 1.4 times their measured conductivities, but Cr₂O₃ at 3.4 times.", "The heat capacity is 2.88 MJ/(m³ K). In displacements as large as classical thermal motion's, the cubic forces are 24% of the harmonic ones. The strongest bonds set that figure, which says little of a loosely held atom. Over all the modes, most of which carry little heat, the phonons' widths are on average 5.4% of their frequencies. Four-phonon collisions make 10% of the scattering of those that carry the heat.", "Half of the heat is carried by phonons below 67 cm⁻¹, and nine tenths below 207, in a spectrum that reaches 811 and whose widest gap runs from 705 to 787. Half is carried by free paths of over 18 nm, in modes that hold 0.49% of the heat capacity. Half is carried by phonons that are faster than 3.3 km/s, and half by those that live longer than 5.0 ps. These medians follow whichever modes still carry the heat, so more scattering can raise them.", "By frequency, in steps of 50 cm⁻¹ from zero, the shares of the heat are 33, 39, 11, 7, 3, 1 and 2%, with 4% above 350. By branch, counted from the lowest at each wavevector, the first 6 carry 22, 25, 24, 2, 1 and 0%, and the other 57 together 26%.", "These are the 8 modes with the largest shares of the heat on this mesh of 294 wavevectors, each with its number of equivalent wavevectors, its frequency, speed and lifetime, and their joint share: branch 3 at q = (1/3, 0, 0), ×2, 46 cm⁻¹, 6.0 km/s, 13 ps, 3.7%; branch 2 at q = (0, 0, 1/7), ×2, 27 cm⁻¹, 3.4 km/s, 38 ps, 3.5%; branch 3 at q = (1/3, 0, −1/7), ×2, 52 cm⁻¹, 6.0 km/s, 11 ps, 3.4%; branch 3 at q = (0, 1/7, 1/7), ×4, 69 cm⁻¹, 5.5 km/s, 6.6 ps, 3.2%; branch 1 at q = (0, 1/7, 0), ×2, 29 cm⁻¹, 3.2 km/s, 25 ps, 2.8%; branch 3 at q = (0, 0, 1/7), ×2, 49 cm⁻¹, 6.4 km/s, 7.8 ps, 2.5%; branch 3 at q = (0, 1/7, 0), ×2, 53 cm⁻¹, 5.5 km/s, 7.0 ps, 2.3%; branch 3 at q = (1/3, 1/7, −1/7), ×4, 74 cm⁻¹, 5.3 km/s, 5.2 ps, 2.2%. The modes nearest Γ also stand for the longer waves that the mesh misses, so their shares, and those of the lowest frequencies, depend on the mesh.", "It would be 10% higher without four-phonon scattering, the same with one isotope of each element, and 1% lower by relaxation times, which treat every collision as resisting the flow. Tunnelling between modes gives 24% of it, or 0.63 W/(m K), which is left out of the shares of the heat above. Our own correction for the longest sound waves, which phono3py's mesh samples poorly, gives 13% of the conductivity. In grains of 100 nm, whose walls scatter every phonon, it is 2.23 W/(m K), or 84% as much. That includes 0.63 W/(m K) of tunnelling, which was calculated again with the walls' scattering added to the modes' widths. Of the heat in those grains, tunnelling aside, half is carried below 74 cm⁻¹ and nine tenths below 236, and the lowest three branches carry 63%. With tunnelling, the conductivity within such a grain is 2.26 W/(m K) along a, 2.37 along b and 2.10 along c. Tunnelling isn't calculated again for the mean values without four-phonon scattering and with one isotope of each element, but is held at 0.63 W/(m K).", "By the fitted force constants, the lowest optical mode at Γ is 96 cm⁻¹, with 70% of its kinetic energy on Sr (39% on Sr1 and 30% on Sr2) and 20% on O; and the lowest mode of the waves that double the cell, at q = (0, 0, 1/2), is 70 cm⁻¹, moving the atoms mostly along a, with 50% of its kinetic energy on Sr (23% on Sr2 and 14% on Sr3), 25% on Ru and 19% on O. A mode can be low because its atoms are heavy, so these shares needn't show which atom is held most loosely.", "At 600 K its phonons are strongly damped. Heat then also shifts their frequencies, which is left out, and can change the value by a third or more. This cell is nearly made up of copies of a smaller one, whose branches it folds together, so tunnelling's share isn't settled. In our test, on structures that a learned potential relaxed and with its forces, practically pure MgO, Si and AlN in cells of 16 to 64 atoms got 11 to 25% less conductivity than in their own cells, and up to 22% of it counted as tunnelling, against under 1%.", "A separate calculation of its harmonic spectrum, by frozen waves, found no imaginary mode at its own wavevectors.", "The remaining notes are on the crystal's structure and ground state.", "In its magnetic order, a distortion strains the crystal by up to 0.2% and shifts atoms by up to 0.04 Å, which is averaged out in the structure that is given.", "Without a U, the gap in r²SCAN of a compound with moments on an open d shell can be several times too narrow.", "The ground state leaves out spin–orbit coupling, which is strong on Ru, and can change or remove the moments, and with them the order and any gap."]}, "run_times": {"this_property": ["Drawing of randomly displaced supercells: 8 s on 4 vCPUs (AMD EPYC).", "r²SCAN single point, 18 runs (spin-polarised): from 12 min (336 atoms, 2×2×2 k-mesh) to 66 min (420 atoms, 12 k-points) on 32 vCPUs, summing to 8.7 h.", "r²SCAN single point, 4 runs (252 atoms, 12 k-points, spin-polarised): 16 to 21 min each on 16 vCPUs (AMD EPYC), summing to 76 min.", "phono3py and FourPhonon, phonon Boltzmann transport with three-phonon scattering and randomly sampled four-phonon processes, after a fit of force constants to given forces (21 atoms, 294 three-phonon q-points): 5.4 min on 16 vCPUs (AMD EPYC).", "Together these used 301 vCPU-hours."]}}